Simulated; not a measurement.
{"formula": "K2ThSeS2", "space_group": "C2/m", "property": "point defect", "of": {"defect": "N on Se's site"}, "method": {"name": "r²SCAN+rVV10 supercell at one k-point, searched from several starting structures in PBEsol, corrected for its size, and set against HSE06's band edges", "program": "VASP 6.6.1, with our DFT code for the band edges and the permittivity, and pydefect 0.10.1 for the correction", "known_error": "Twenty-four acceptors' levels were 0.26 eV from measured ones on average, and mostly too deep; formation energies were 0.5 eV off for Schottky and Frenkel pairs, nearly all in halides, and a like calculation of neutral oxygen vacancies was 0.8 eV off."}, "notes": ["Charges from +3 to −1 were calculated, in a supercell of 48 atoms whose images lie 11.7 Å apart. There, at one mean-value k-point, away from Γ, VASP relaxed 15 defect structures with PBEsol, and then, with r²SCAN+rVV10, the best at each charge that the defect held. A relaxation stops, often at its first step in the second functional, once it is predicted to gain under 4 meV more in the first or 8 meV in the second, and that gain is counted. One that runs out of steps may have up to 50 meV left. The size correction (after Kumagai and Oba) uses a static permittivity of 7.9 to 12.6 by axis.", "The remaining notes are on the crystal's structure and ground state.", "The gap in r²SCAN+rVV10 is typically 20 to 30% too narrow, by our tests."], "caution": "Some of these results are doubtful; see the notes after them.", "structure": {"cell": {"a": 7.461, "b": 12.997, "c": 7.827, "beta": 109.2}, "sites": [["K", "2a", 0, 0, 0], ["K", "2d", 0, 0.5, 0.5], ["K", "4g", 0, 0.3378, 0], ["Th", "4h", 0, 0.1721, 0.5], ["Se", "4i", 0.2124, 0, 0.7196], ["S", "8j", 0.2424, 0.1845, 0.291]], "relaxed_in": "r²SCAN+rVV10", "starting_structure": "a calculated one, made by putting other elements into a structure from the Materials Project or the Crystallography Open Database and relaxing it with the learned potential PET-OMat"}, "values": {"host_band_gap_eV": 3.66, "stable_charges": [2, 1, -1], "further_charges_may_be_stable": true, "transition_levels": [{"charges": "+2/+1", "above_valence_band_eV": 0.46, "below_conduction_band_eV": 3.2}, {"charges": "+1/-1", "above_valence_band_eV": 1.14, "below_conduction_band_eV": 2.53}], "formation_energy_with_fermi_level_at_valence_band_top_eV": {"+2": 0.72, "+1": 1.18, "-1": 3.46}, "formation_energy_with_fermi_level_in_mid_gap_eV": 1.62, "growth_for_these_energies": {"favours_the_defect": "most", "chemical_potentials_from_elements_at_0_K_eV": {"N": -1.03, "Se": -1.75}, "in_equilibrium_with": ["the phases into which the crystal would decompose, in its place", "N₂ gas at 1000 K and 1 bar", "solid K₂ThS₃ from Alexandria", "solid K₂ThSe₃ from Alexandria", "solid K₂Se from the Materials Project", "solid Th₂N₂S from the Materials Project"]}, "unpaired_electrons": {"+2": 1, "+1": 0, "-1": 0}}, "ground_state": {"method": "r²SCAN+rVV10", "program": "our DFT code", "energy_above_hull_meV_per_atom": 6, "magnetic_order": "none"}, "notes_on_the_results": {"notes": ["Aligned by the mean electrostatic potential, HSE06's valence-band top lies 0.32 eV below r²SCAN+rVV10's, and its conduction-band bottom 0.20 eV above r²SCAN+rVV10's, whose gap is 3.15 eV with the supercell's settings. These values leave out spin–orbit coupling, which narrows the ground state's gap by 0.06 eV. Unless it is said below, a deep level stays put while those edges move, so its depth changes by that edge's shift.", "The level (+1/−1) takes more than one electron at once, but there the charge 0 lies 0.05 eV higher with its hole self-trapped (and its self-interaction taken out), so near that a negative U isn't shown.", "At a charge of −1, it has 2 Th at 2.21 Å and 2 K at 3.02 to 3.12 Å, where Se had 2 Th at 2.95 Å and 4 K at 3.10 to 3.28 Å (of which 2 K are now 3.88 Å away), and lies 0.7 Å off the site. At a charge of +1, it has 1 Se at 1.96 Å and 2 Th at 2.33 Å, where Se had 2 Th at 2.95 Å and 4 K at 3.10 to 3.28 Å (of which 4 K are now 3.52 to 5.05 Å away), and lies 1.9 Å off the site. At a charge of +2, with one unpaired electron and 85% of the atoms' spin on one N and one Se, it has 1 Se at 1.86 Å and 2 Th at 2.47 Å, where Se had 2 Th at 2.95 Å and 4 K at 3.10 to 3.28 Å (of which 4 K are now 3.61 to 5.07 Å away), and lies 1.9 Å off the site.", "These energies put the crystal 6 meV per atom above its competing phases of other formulas, which is within the functional's error, so it is taken as level with them, which narrows the chemical potentials' range or fixes them.", "The following capture's numbers are only for information, and aren't settled, since one of its two states is never stable. At a charge of 0 the defect can capture an electron from the conduction-band bottom, which frees 2.58 eV. The atoms then move, by 2.5 amu^½ Å in mass-weighted distance, and give 0.50 eV to phonons, so the emission peaks at 2.08 eV. Of that relaxation, 0.24 eV is the correction for the cell's size, mostly for the ions' polarisation beyond it. The motion and its forces are only those within the cell. By the forces that set off that motion, the phonons' mean energy is 29 meV, and so the Huang–Rhys factor is 17. That makes the band 0.28 eV wide at half its height in the cold, and 0.40 eV at 300 K. The two states' parabolas cross 2.2 eV up, which is the classical barrier to capture without light. Any error in HSE06's gap passes into these energies. This capture is at the level (0/−1), 1.08 eV above the valence-band top and 2.58 eV below the conduction-band bottom. That isn't among the levels above, since the state at a charge of 0 misses being stable by 0.05 eV where it comes nearest. In that state the hole traps itself. 43% of its orbital is on one N, with 36% in all on two Th and 16% in all on two S, up to 5.0 Å away. The N's 2 bonds to Th, of 2.21 Å, lengthen by 0.04 Å, and its 2 bonds to K, of 3.02 to 3.12 Å, lengthen by between 0.04 and 0.11 Å.", "Much of the conduction-band bottom lies on Th, whose 5f levels r²SCAN+rVV10 misplaces, so the defect's levels are less sure than usual.", "With the Fermi level at the valence-band top, the formation energy is 2.37 eV at a charge of 0. By these runs that charge is never stable.", "N₂ is taken as no richer than at 1000 K and 1 bar, and all else is at 0 K. With the Fermi level less than 0.21 eV below the conduction-band bottom its energy is below zero, so it would form until it had pushed the Fermi level back.", "By this method, the last hole at a charge of +2 is bound hardly more deeply, if at all, than one that traps itself in the perfect crystal, which gains 0.43 eV with its self-interaction avoided. So it may belong or pass to the host, and that charge may not be stable. Only the nearest neighbours are listed, so longer bonds may be left out. HSE06 often makes so wide a gap too narrow, by a few tenths of an eV or, in the widest, by over 2 eV, so levels may lie further from one edge or both than is given, and one just inside the true gap may be missed. The edges' error also passes into the formation energies of charged states, and of those with a shallow or localised carrier."]}, "run_times": {"this_property": ["Our DFT code, r²SCAN single point, 2 runs (12 atoms): 9 s (3×3×3 k-mesh) and 28 s (108 k-points) on 4 vCPUs (Intel Xeon).", "Our DFT code, r²SCAN single point with band energies (12 atoms, 3×3×3 k-mesh, bands at 69 k-points): 14 s on 16 vCPUs (Intel Xeon).", "Our DFT code, r²SCAN single point with band energies, 2 runs (12 atoms): 16 s (3×3×3 k-mesh, bands at 10 k-points) and 23 s (4×4×4 k-mesh, bands at 4 k-points) on 4 vCPUs (Intel Xeon).", "Our DFT code, HSE06 single point with band energies (12 atoms, 20 k-points, bands at 1 k-point): 59 s on 16 vCPUs (Intel Xeon).", "Our DFT code, r²SCAN DFPT Γ-point phonons, permittivity and Born charges with their ground state (12 atoms, 3×3×3 k-mesh, further k-points of its own for the field's response): 19 s on 16 vCPUs (AMD EPYC).", "pydefect, finite-size charge corrections, 22 runs: 2 to 5 s each on 4 vCPUs, summing to 61 s.", "Its runs, timed or not, include those on the perfect crystal, and any on an element, but not those behind its hull of competing phases."]}}